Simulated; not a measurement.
{"formula": "La6RuSn2", "space_group": "P-62m", "property": "Mössbauer parameters", "of": {"nucleus": "119Sn"}, "method": {"name": "r²SCAN", "program": "dft", "known_error": "These runs use the DFT code's usual PAW data, as the ground state did."}, "notes": ["The parameters are for atoms at rest. Velocities are for the γ ray of 23.87 keV. The splitting has the sign of eQVzz, for the excited level's tabulated quadrupole moment Q of −132 mb (Stone, IAEA, INDC(NDS)-0833, 2021).", "The hyperfine field rests on the calculated magnetic order, leaves out its orbital and dipolar parts, and isn't given as a value. At Sb in Pd₂MnSb it was 15% too large (Phys. Rev. C 13, OSTI 7362589).", "The isomer shift is against CaSnO₃ or SnO₂, from the density at the nucleus by a straight line that is fitted to the measured shifts of 27 sites. How well it ranks similar crystals hasn't been tested.", "Spin–orbit coupling is left out, which can move the gradients at and beside Sn. In our tests it moved some heavy elements' by next to nothing, and Bi's in Bi₂Se₃ by over half.", "The gradients are those of the magnetic state, whose order, uneven filling of the orbitals or slight distortion can give a site a gradient or an asymmetry that the structure's symmetry forbids.", "The remaining notes are on the crystal's structure and ground state.", "r²SCAN can give a metal moments that are too large, or that the real one lacks, and can choose the wrong order."], "values": {"sites": {"Sn": {"isomer_shift_mm_per_s": 1.87, "quadrupole_splitting_mm_per_s": 0.14, "Vzz_1e21_V_per_m2": -1.66, "asymmetry": 0, "Vzz_axis": "along c", "contact_hyperfine_field_T": null}}}, "structure": {"cell": {"a": 8.46, "c": 4.559}, "sites": [["La", "3f", 0.4183, 0, 0], ["La", "3g", 0.774, 0, 0.5], ["Ru", "1a", 0, 0, 0], ["Sn", "2d", "1/3", "2/3", 0.5]], "relaxed_in": "r²SCAN", "starting_structure": "a calculated one from the Alexandria database"}, "ground_state": {"method": "r²SCAN", "program": "dft", "energy_above_hull_meV_per_atom": 58, "magnetic_order": "ferromagnetic", "kind_of_order_is_decided_in_this_method": false}, "notes_on_the_results": {"notes": ["At Sn the calculation gives a contact hyperfine field of −0.7 T, counted as positive along the crystal's net spin moment.", "By Löwdin's projections in the DFT code, Sn's valence shell holds 1.36 s and 3.13 p electrons, of which the p orbital along the axis of Vzz holds 1.07 electrons, and the two across it 1.03 each on average. These counts move charge from anions to cations, so they compare only between sites with like neighbours, and to about 0.03 electron. In our tests an imbalance of under 0.2 electron followed the gradient poorly. In a few test crystals an s electron was worth about +3.6 mm/s of shift, and a p electron −0.4."]}, "run_times": {"this_property": ["r²SCAN single point with electric field gradients (9 atoms, 1,800 k-points, spin-polarised): 9.1 min on 16 vCPUs (Intel Xeon).", "r²SCAN single point with electric field gradients on a coarser k-mesh as a check (9 atoms, 896 k-points, spin-polarised): 11 min on 4 vCPUs (Intel Xeon).", "r²SCAN single point (9 atoms, 396 k-points, spin-polarised): 18 min on 4 vCPUs (AMD EPYC).", "Together these used 4.3 vCPU-hours."]}}